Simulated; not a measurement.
{"formula": "Ca3Ni4Al7", "space_group": "C2/m", "property": "optical response and colour of a metal", "method": {"name": "r²SCAN", "program": "dft", "known_error": "In our tests on 21 metals, its reflectance near 633 nm missed the measured one by 4 percentage points in the median, but by 19 to 28 in copper, TiN and AuAl₂, and in an earlier test by 38 in VN."}, "notes": ["The spectrum is that of independent particles, without local fields or spin–orbit coupling. The free electrons' damping isn't calculated, but taken as 0.1 eV. The transitions between bands are smeared by 0.1 eV, and their lifetimes, which would smooth peaks and dips, are left out.", "A reflectance is a flat surface's at normal incidence, and the colour is that of its mirror reflection in daylight. They and ε are means over polarisations. The film is free-standing and has that mean ε, and the sunlight is AM1.5G. The sphere is far smaller than the wavelength, and a value for a range is a mean over photon energy.", "The lowest plasmon is taken as the first energy at which ε₁ rises through zero with an ε₂ under 2, or under 5 if that zero is sharp. The strongest peak of energy loss can lie far higher. Over 8 eV ε₁ often grazes zero, so the plasmon can be many eV wide, and another zero could have counted. Its energy hasn't been tested against measurement."], "structure": {"cell": {"a": 15.016, "b": 4.144, "c": 9.344, "beta": 124.57}, "sites": [["Ca", "2a", 0, 0, 0], ["Ca", "4i", 0.3062, 0, 0.3021], ["Ni", "4i", 0.1099, 0, 0.8256], ["Ni", "4i", 0.3339, 0, 0.7083], ["Al", "2c", 0, 0, 0.5], ["Al", "4i", 0.1546, 0, 0.4173], ["Al", "4i", 0.3145, 0, 0.9808], ["Al", "4i", 0.4956, 0, 0.7121]], "relaxed_in": "r²SCAN", "starting_structure": "a guess, made by putting other elements into a known structure and scaling its cell"}, "values": {"unscreened_plasma_energy_of_free_electrons_eV": 3.68, "least_unscreened_plasma_energy_over_polarisations_eV": 2.3, "polarisation_of_plasmon_and_onset": "in the direction in which the crystal conducts best", "lowest_plasmon_eV": 14.3, "interband_onset_eV": null, "reflectance_percent": {"450 nm": 57, "550 nm": 61, "633 nm": 62, "650 nm": 62}, "permittivity_at_633_nm": {"ε1": -7.8, "ε2": 18}, "interband_ε2": {"0.5 eV": 86, "0.75 eV": 62, "1 eV": 48, "1.25 eV": 31, "1.5 eV": 24, "2 eV": 18, "3 eV": 9.8, "5 eV": 5.0}, "plasmonic_quality_−ε1/ε2_at_633_nm": 0.43, "colour_CIELAB": {"L*": 82, "a*": 0, "b*": 3, "C*": 3}, "sunlight_absorbed_by_an_opaque_piece_percent": 34, "daylight_through_a_10_nm_film_percent": 25, "width_of_hyperbolic_range_eV": 0.0, "absorption_of_a_small_sphere_in_water_um2_per_um3": {"400 to 700 nm": 19, "700 to 1350 nm": 4.7}, "mean_interband_ε2_from_800_to_2500_nm": 47}, "ground_state": {"method": "r²SCAN", "program": "dft", "energy_above_hull_meV_per_atom": 113, "magnetic_order": "none"}, "notes_on_the_results": {"notes": ["The free electrons' plasma energy is 3.68 eV (4.7 along b, 3.6 perpendicular to the bc plane and 2.3 along c). The plasmon is given for light polarised in the direction in which the crystal conducts best. With the transitions between bands, the lowest plasmon lies at 14.30 eV, where that polarisation's ε₁ rises through zero and ε₂, with the free electrons' part, is 0.44.", "For light polarised in the direction in which the crystal conducts best, the ε₂ of the transitions between bands is already over 1 at 0.3 eV, the lowest energy that is looked at, so no onset is given. A clear window, in which it stays under 1 just above the plasmon, is looked for only where the plasmon lies under 5 eV.", "At 633 nm, by axis, ε is −12 + 17i at 20° from a, −7.1 + 21i at 54° from c and −4.1 + 17i along b. Depending on the polarisation, the reflectance runs from 56 to 68%, a contrast of 12 points.", "The absorption of a small sphere of it in water has no strong, clear peak between 0.5 and 5 eV, but rises to 103 μm² per μm³ by 5 eV. The sphere's plasmon needs ε₁ near −3.5 and a small ε₂.", "From 0.3 eV, the lowest energy that is looked at, to 0.96 eV, ε₁ is negative for one polarisation and positive for another. But to count as hyperbolic it has to be larger in size than ε₂ in both, and no such range is 0.05 eV wide. Within that stretch it comes nearest at 0.64 eV, where ε is −63 + 70i along b and 23 + 72i at 10° from c."]}, "run_times": {"this_property": ["r²SCAN single point with independent-particle optics (14 atoms, 288 k-points, 170 bands, k·p interpolation between the k-points): 61 s on 16 vCPUs (AMD EPYC)."]}}